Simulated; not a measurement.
{"formula": "LiSbO3", "space_group": "Pnna", "property": "electronic permittivity and Born charges", "method": {"name": "HSE06 perturbation theory, with the ions held, on the structure from r²SCAN", "program": "dft", "known_error": "In our tests of HSE06 on 19 crystals without moments, the electronic permittivity was typically 2% from the measured one, and at worst 35% too low."}, "notes": ["The indices and the reflectance, at normal incidence, hold well below the gap and above the vibrations, and the polarisability is by Clausius and Mossotti's relation. A single permittivity is a mean over directions, and the single index and the reflectance follow from the mean electronic permittivity. The principal indices are listed lowest first, and the birefringence is their spread.", "Tensors have x along a and y in the plane of a and b, and a Born tensor is that of the atom at its site's listed position, with a row for each direction of the field. An element's sites are numbered in the structure's order.", "The structure's stability wasn't tested in HSE06.", "The values leave out spin–orbit coupling.", "The remaining notes are on the crystal's structure and ground state.", "The gap in r²SCAN is typically 20 to 30% too narrow, by our tests."], "structure": {"cell": {"a": 5.197, "b": 4.892, "c": 8.522}, "sites": [["Li", "4c", 0.25, 0, 0.1919], ["Sb", "4c", 0.25, 0, 0.5948], ["O", "4d", 0.5915, 0.25, 0.25], ["O", "8e", 0.0752, 0.2071, 0.4192]], "relaxed_in": "r²SCAN", "starting_structure": "a measured one from the Crystallography Open Database"}, "values": {"electronic_permittivity": 3.44, "refractive_index": 1.85, "principal_refractive_indices": [1.776, 1.882, 1.904], "birefringence": 0.128, "reflectance_below_the_gap": 0.09, "electronic_polarisability_Å3_per_formula_unit": 5.8, "electronic_permittivity_tensor": [[3.62, 0, 0], [0, 3.15, 0], [0, 0, 3.54]], "born_charges_e": [{"site": "Li", "mean": 1.16, "tensor": [[1.21, -0.02, 0], [-0.01, 1.17, 0], [0, 0, 1.11]]}, {"site": "Sb", "mean": 4.68, "tensor": [[4.99, -0.03, 0], [-0.5, 4.05, 0], [0, 0, 5.0]]}, {"site": "O1", "mean": -2.05, "tensor": [[-1.66, 0, 0], [0, -2.18, 0.98], [0, 0.96, -2.31]]}, {"site": "O2", "mean": -1.9, "tensor": [[-2.27, -0.08, -0.41], [-0.14, -1.52, 0.21], [-0.37, 0.19, -1.9]]}]}, "ground_state": {"method": "r²SCAN", "program": "dft", "energy_above_hull_meV_per_atom": 0, "magnetic_order": "none"}, "run_times": {"this_property": ["HSE06 single point (20 atoms, 18 k-points): 12 s on 16 vCPUs (AMD EPYC).", "HSE06 DFPT permittivity and Born charges with their ground state (20 atoms, 18 k-points, further k-points of its own for the field's response): 62 s on 16 vCPUs (AMD EPYC).", "Together these used 20 vCPU-minutes."]}}